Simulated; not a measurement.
{"formula": "Ni2Pt3Ag", "space_group": "P4/mmm", "property": "plasma frequency and Fermi velocity", "method": {"name": "r²SCAN", "program": "The DFT code and BoltzTraP2 26.3.1", "known_error": "In our tests on 28 metals, its plasma frequencies missed the measured ones by 13% in the median and were mostly too high, most of all in the magnets Fe and FeSn, at 1.7 and 2.6 times the measured."}, "notes": ["BoltzTraP2 interpolated the bands from 225 irreducible k-points. The sums over the Fermi surface are at 300 K, without spin–orbit coupling. The plasma frequency is Drude's, unscreened. All electrons are taken to have one mean free path λ, which isn't calculated. Correlations that make electrons heavier are left out.", "These are the figures of the magnetic order that is given, and can change much with that order.", "The remaining notes are on the crystal's structure and ground state.", "r²SCAN can give a metal moments that are too large, or that the real one lacks, and can choose the wrong order."], "structure": {"cell": {"a": 2.746, "c": 11.258}, "sites": [["Ni", "2g", 0, 0, 0.157], ["Pt", "1c", 0.5, 0.5, 0], ["Pt", "2h", 0.5, 0.5, 0.3085], ["Ag", "1b", 0, 0, 0.5]], "relaxed_in": "r²SCAN", "starting_structure": "a calculated one from the Alexandria database"}, "values": {"plasma_frequency_eV": 6.18, "rms_fermi_velocity_1e5_m_per_s": 5.03, "resistivity_times_mean_free_path_1e-16_ohm_m2": 8.31, "lowest_plasma_frequency_eV": 4.95, "highest_plasma_frequency_eV": 6.71, "resistivity_times_mean_free_path_along_best_axis_1e-16_ohm_m2": 7.06, "resistivity_times_mean_free_path_along_worst_axis_1e-16_ohm_m2": 12.9, "spin_polarisation_of_current_percent": 41}, "ground_state": {"method": "r²SCAN", "program": "dft", "energy_above_hull_meV_per_atom": 26, "magnetic_order": "ferromagnetic"}, "notes_on_the_results": {"notes": ["The plasma frequency is 6.71 eV in the ab plane and 4.95 along c, with a root mean square of 6.18.", "The resistivity times λ is 7.06 × 10⁻¹⁶ Ω m² in the ab plane and 12.9 along c, with a harmonic mean of 8.31.", "The mean plasma frequency is 5.18 eV for the majority spin and 3.37 eV for the minority spin, which add in squares. In these sums the two spins have 0.17 and 0.64 states per eV and atom, with root-mean-square velocities of 9.11 and 3.10 × 10⁵ m/s. With one relaxation time, the current's spin polarisation is 41%, in favour of the majority spin."]}, "run_times": {"this_property": ["r²SCAN single point with band energies, 3 runs (6 atoms, 1,296 k-points, spin-polarised): from 16 s (bands at 98 k-points) to 19 s (bands at 320 k-points) on 16 vCPUs (AMD EPYC), summing to 52 s.", "BoltzTraP2, band interpolation and Boltzmann transport, 2 runs (6 atoms, 21 bands): 38 s (225 irreducible k-points) and 52 s (98 irreducible k-points) on 4 vCPUs (AMD EPYC).", "Together these used 20 vCPU-minutes."]}}